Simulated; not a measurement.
{"what": "the Si 2p and O 1s XPS lines at a defect", "defect": "a vacancy of O", "place": "0.3 Å into the Si from interface 1, Si(001) under SiO₂", "stack": "SiO₂ on Si(001) (model 3)", "series": ["XPS lines: the vacancy at site 208 in a stack of SiO₂ on Si(001) (model 3), and in stacks of the same bonding, by the channel's share of Ge", "XPS lines: the vacancy at site 208 in a stack of SiO₂ on Si(001) (model 3), and in stacks of the same bonding, by the stack's biaxial strain", "XPS lines: the O vacancy in a stack of SiO₂ on Si(001) (model 3), by its depth at interface 1, Si(001) under SiO₂"], "model": "The clean cell has 208 atoms and is 10.9 × 10.9 Å in the plane. It repeats 18 Å of Si and 12 Å of amorphous SiO₂, with no vacuum. In the plane the Si has r²SCAN's lattice constant (a = 5.444 Å). The film is one small, fully bonded network of about 2.2 g/cm³, which stands in for the glass. The channel's atoms with one, two and three bonds to O number 2, 5 and 2 at interface 1, and 2, 5 and 0 at interface 2. The cell is one of 48 networks that were annealed by switching bonds under a model of springs, with six H atoms on chosen sorts of site. The learned potential PET-MAD relaxed the lowest, and r²SCAN chose among eight for a low energy, a clean gap, a small field in the channel and a usual density. The cell was aged until 47 anneals and pushes with PET-MAD proposed nothing that r²SCAN put 0.01 eV lower. r²SCAN then relaxed its atoms and its period. A real interface has many local structures, and this is only one. The disorder of so small a cell leaves a built-in field of about 0.5 V/nm in the film, in HSE06, which shifts its levels with depth.", "method": "XPS binding energies by ΔSCF in VASP 6.6.1, with plane waves to 420 eV and PAW potentials, in the screened hybrid HSE06, the meta-GGA r²SCAN and the GGA PBEsol, each self-consistent. A binding energy is the total energy with one core electron taken from one atom, less the ground state's, with the atoms held. The valence electrons relax about the hole. The hole is spherical and has no spin, and the other core electrons are frozen, so there are no multiplets, spin–orbit splittings, satellites or widths. The structures were relaxed beforehand in our DFT code's HSE06. The runs have the one k-point (¼, ¼, ¼). The electron leaves the cell, and the hole's periodic images are removed by this study's own solution of Komsa and Pasquarello's model, with the layers' calculated optical permittivities. That leaves a lone hole at its nearest interface, with the thick layer on each side going on for ever, and with any layer of under 8.5 Å between them as it is. No layer has free carriers. The defect has the lowest form that a search found near its site, from starts that were built by rule or proposed by learned potentials. It's named as it was built, and its bonds show what it became. Only a few of the added and near atoms have a hole. Most near ones were picked for a bond to an added atom or for the largest change of their potential in our DFT code, so they aren't typical. Each charge has the spin that a search for lower electronic states found in our DFT code, and keeps it with the hole. Of the charges that stayed at the defect, those given are up to three that HSE06 has lowest as the Fermi level crosses the gap of Si, with the one at its top, and the neutral one of a bare O vacancy. None under −4 was tried, and those over +4 only for some impurities and added protons. The defect's own images are removed by that model too, with static permittivities, and its cell is lined up with the clean stack at the far atoms. The PAW files are H, O and Si_GW. VASP's warning from BRMIX comes once, as a charged cell's run starts from neutral atoms' densities, and is harmless there. Where mixing didn't settle, a run went on by direct minimisation, and any error from FEXCP is that first try's.", "known_errors": "Against measurements, this study's HSE06 values (r²SCAN's at metals) were off on average by 0.32 eV (28.4%) in 55 shifts of atoms at interfaces or defects (with the right sign in 50 of the 51 of 0.3 eV or more), 0.33 eV (12.1%) in 16 shifts between layers (with the right sign in 16 of the 16 of 0.3 eV or more) and 0.42 eV (42% of a typical shift of 1 eV) in 38 lines counted from another element's or from a metal's Fermi level. Our marks are 25% with nine right signs in ten for each of the first two groups, and 0.5 eV for the third. By those, the first misses. Without GeO₂'s values, whose miss led us to change Ge's PAW file, the first group was 0.29 eV (26.6%) off, and the first misses. 49 more measured values have no calculated one. A measured peak's assignment to a bonding is itself often inferred, and some were measured on another shell, as Ga's and Ge's 3d. Of the shifts in the first two groups, Si's 36 were 0.20 eV (10.8%) off; O's 12 were 0.50 eV (32.1%) off. As a test of the frozen core, HSE06's shifts between gas molecules were set against all-electron ΔSCF in PySCF: Si 2p was, on average over 5 shifts, 0.26 eV (12%) too large; O 1s was, on average over 15 shifts, 0.02 eV (1%) off. In r²SCAN, a cell of twice the area moved six shifts in three clean stacks by up to 0.04 eV (4% of a shift of 1 eV), and a 4 × 4 mesh of k-points by up to 0.01. A shift between two layers includes this model's interface dipole. Its error can only be judged from the band offsets, which have the functional's own error too. In our DFT code's HSE06 its barrier for holes from Si into amorphous SiO₂, as a mean over its interfaces, is 0.69 eV (15%) under the median of 4 laboratories' measurements. Over this study's defects the size checks average 0.02, 0.03 and 0.07 eV at charges 0, ±1 and ±2 (about 9, 3 and 6% of the initial-state changes), though far-reaching forms have none. At ±3 and ±4, where few have one, the correction for the defect's images averages 0.4 eV (25%). No higher charge has one, so those are the least sure. ", "conventions": "A shift is positive where the binding energy is higher, and counts from a layer's mean line in the clean stack: Si 2p from that of the Si and O 1s from that of the amorphous SiO₂. A mean line is that of the layer's regular inner atoms, with their mean initial state and the mean screening of up to three of them. A shift's initial-state part is that of the core's Kohn–Sham level in the ground state, and its final-state part is the rest, which comes from how the hole is screened. Each binding energy is calculated as a difference from the same line in a gas, and put on an absolute scale by the measured Si 2p at 107.3 eV in SiH₄ (as given in Ozaki, arXiv:1607.05544, 2016) and O 1s at 539.9 eV in H₂O (as given in Huang, J. Chem. Theory Comput., 20, 7990, 2024). A shift uses no measured value. The valence edge of Si is its bulk's, at the layer's middle in the clean stack, in each functional's own bands, and a crystal's includes spin–orbit coupling. Its distance from this cell's last filled level is our DFT code's, with r²SCAN's for PBEsol. A measurement from the Fermi level is higher by that level's height over the edge. An IAO charge is an atom's charge in our DFT code's intrinsic atomic orbitals, in HSE06, without the hole. Atoms keep their numbers in the clean stack. A depth counts from the plane that divides two layers, which an interface's own atoms can lie on either side of. Both interfaces are Si(001) under SiO₂. Added atoms follow the last. A change is an atom's binding energy with the defect, less its own in the clean stack. Places in Å count from the defect's centre, with z across the layers. A size check is what a cell of twice the area, relaxed again, would add to a line's initial-state part, going by the potential at that atom in our DFT code's HSE06. The values don't include it.", "mean_lines_of_the_clean_stack": [{"line": "Si 2p", "layer": "Si", "inner_atoms": 72, "of_which_a_hole_counts_in_the_mean": 1, "shift_eV": "the zero", "Si 2p binding energy from the valence edge of Si, eV": {"HSE06": 99.15, "r²SCAN": 99.28, "PBEsol": 99.6}, "standard_deviation_of_their_initial_state_shifts_in_PBEsol_eV": 0.08, "slope_of_the_layer's_initial_state_shifts_along_z_in_PBEsol_eV_per_nm": -0.02, "part of the line that is screening by the other layers, in the continuum model, eV": 0.02}, {"line": "Si 2p", "layer": "amorphous SiO₂", "inner_atoms": 17, "of_which_a_hole_counts_in_the_mean": 3, "shift_eV": {"HSE06": 4.18, "r²SCAN": 4.29, "PBEsol": 3.9}, "Si 2p binding energy from the valence edge of Si, eV": {"HSE06": 103.33, "r²SCAN": 103.57, "PBEsol": 103.5}, "standard_deviation_of_their_initial_state_shifts_in_PBEsol_eV": 0.23, "slope_of_the_layer's_initial_state_shifts_along_z_in_PBEsol_eV_per_nm": 0.71, "part of the line that is screening by the other layers, in the continuum model, eV": -0.23}, {"line": "O 1s", "layer": "amorphous SiO₂", "inner_atoms": 27, "of_which_a_hole_counts_in_the_mean": 3, "shift_eV": "the zero", "O 1s binding energy from the valence edge of Si, eV": {"HSE06": 532.31, "r²SCAN": 532.62, "PBEsol": 532.79}, "standard_deviation_of_their_initial_state_shifts_in_PBEsol_eV": 0.16, "slope_of_the_layer's_initial_state_shifts_along_z_in_PBEsol_eV_per_nm": 0.71, "part of the line that is screening by the other layers, in the continuum model, eV": -0.23}], "the_same_atoms_in_the_clean_stack": [{"atom": "Si99", "place": "0.9 Å into the Si from interface 1", "bonds_angstrom": {"O190": 1.626, "O208": 1.638, "Si92": 2.35, "Si91": 2.355}, "iao_charge": 1.09, "Si 2p shift, eV": {"HSE06": 1.76, "r²SCAN": 1.81, "PBEsol": 1.6}, "parts_of_PBEsol's_shift_eV": {"initial_state": 0.91, "final_state": 0.69}}, {"atom": "Si98", "place": "0.9 Å into the Si from interface 1", "bonds_angstrom": {"O203": 1.626, "O208": 1.648, "Si95": 2.269, "Si90": 2.311}, "iao_charge": 1.06, "Si 2p shift, eV": {"HSE06": 1.42, "r²SCAN": 1.47, "PBEsol": 1.29}, "parts_of_PBEsol's_shift_eV": {"initial_state": 0.57, "final_state": 0.72}}, {"atom": "O200", "place": "1.8 Å into the amorphous SiO₂ from interface 1", "bonds_angstrom": {"Si117": 1.625, "Si105": 1.648}, "bond_angles_degrees": [133], "iao_charge": -0.91, "O 1s shift, eV": {"HSE06": -0.77, "r²SCAN": -0.78, "PBEsol": -0.79}, "parts_of_PBEsol's_shift_eV": {"initial_state": 0.02, "final_state": -0.81}}], "with_the_defect": [{"charge": "0", "net_spin_moment_mu_B": 0, "Fermi levels at which our DFT code's HSE06 has it lowest of the charges that stayed at the defect, in eV over the valence edge of Si where that layer comes nearest, in a gap of 1.13 eV": [0.0, 1.13], "place": "0.4 Å into the Si from interface 1", "new_bonds_angstrom": {"Si98–Si99": 2.61}, "atoms_with_a_hole": [{"atom": "Si99", "which": "1.4 Å from the defect's centre", "place": "0.9 Å into the Si from interface 1", "bonds_angstrom": {"O190": 1.658, "Si92": 2.367, "Si91": 2.371, "Si98": 2.606}, "iao_charge": 0.57, "Si 2p shift, eV": {"HSE06": 1.17, "r²SCAN": 1.17, "PBEsol": 1.05}, "parts_of_PBEsol's_shift_eV": {"initial_state": 0.84, "final_state": 0.21}, "change_eV": {"HSE06": -0.59, "r²SCAN": -0.63, "PBEsol": -0.55}, "parts_of_PBEsol's_change_eV": {"initial_state": -0.06, "final_state": -0.49}, "size_check_eV": 0.0}, {"atom": "Si98", "which": "1.4 Å from the defect's centre", "place": "0.9 Å into the Si from interface 1", "bonds_angstrom": {"O203": 1.659, "Si95": 2.289, "Si90": 2.323, "Si99": 2.606}, "iao_charge": 0.56, "Si 2p shift, eV": {"HSE06": 0.87, "r²SCAN": 0.87, "PBEsol": 0.77}, "parts_of_PBEsol's_shift_eV": {"initial_state": 0.54, "final_state": 0.23}, "change_eV": {"HSE06": -0.55, "r²SCAN": -0.6, "PBEsol": -0.52}, "parts_of_PBEsol's_change_eV": {"initial_state": -0.03, "final_state": -0.49}, "size_check_eV": 0.0}, {"atom": "O200", "which": "3.3 Å from the defect's centre", "place": "1.7 Å into the amorphous SiO₂ from interface 1", "bonds_angstrom": {"Si117": 1.627, "Si105": 1.652}, "bond_angles_degrees": [132], "iao_charge": -0.91, "O 1s shift, eV": {"HSE06": -0.74, "r²SCAN": -0.75, "PBEsol": -0.76}, "parts_of_PBEsol's_shift_eV": {"initial_state": 0.08, "final_state": -0.84}, "change_eV": {"HSE06": 0.03, "r²SCAN": 0.03, "PBEsol": 0.03}, "parts_of_PBEsol's_change_eV": {"initial_state": 0.06, "final_state": -0.03}, "size_check_eV": 0.01}], "near_atoms_angstrom": {"Si98": [1.01, -0.78, -0.52], "Si99": [-1.06, 0.8, -0.5], "O203": [1.84, -1.42, 0.77], "O190": [-1.85, 1.43, 0.81], "Si90": [0.01, -2.55, -1.63], "O108": [-0.69, -2.97, -0.15], "Si92": [-0.19, 2.52, -1.87], "Si95": [2.7, 0.18, -1.74], "Si91": [-2.76, -0.21, -1.83], "O200": [1.74, 1.91, 2.1], "Si84": [1.27, 1.3, -3.23], "Si81": [-1.46, -1.55, -3.21], "Si105": [2.36, 2.94, 0.97], "Si123": [3.16, -2.11, 1.41], "Si131": [-3.21, 2.0, 1.48], "Si100": [0.99, 4.02, -0.53], "Si103": [3.89, 1.55, -0.17]}, "PBEsol's initial-state changes of the near atoms' lines, with no hole, eV": {"Si98 2p": -0.03, "Si99 2p": -0.06, "O203 1s": 0.07, "O190 1s": 0.07, "Si90 2p": 0.09, "O108 1s": 0.04, "Si92 2p": 0.09, "Si95 2p": 0.1, "Si91 2p": 0.08, "O200 1s": 0.06, "Si84 2p": -0.05, "Si81 2p": -0.05, "Si105 2p": -0.01, "Si123 2p": 0.1, "Si131 2p": 0.11, "Si100 2p": 0.0, "Si103 2p": -0.04}}], "agreement_of_the_functionals_on_the_changes": {"margin": 0.1, "all methods": {"on_each_atom's_sign": {"agree": 2, "disagree": 0, "too_close_to_tell": 1}, "on_each_pair's_order": {"agree": 2, "disagree": 0, "too_close_to_tell": 1}}, "r²SCAN against HSE06": {"on_each_atom's_sign": {"agree": 2, "disagree": 0, "too_close_to_tell": 1}, "on_each_pair's_order": {"agree": 2, "disagree": 0, "too_close_to_tell": 1}, "mean_difference": -0.03, "mean_absolute_difference_as_percent_of_the_mean_size": 7.7, "mean_absolute_difference_in_changes_between_atoms_as_percent_of_their_mean_size": 8.1}, "PBEsol against HSE06": {"on_each_atom's_sign": {"agree": 2, "disagree": 0, "too_close_to_tell": 1}, "on_each_pair's_order": {"agree": 2, "disagree": 0, "too_close_to_tell": 1}, "mean_difference": 0.0233, "mean_absolute_difference_as_percent_of_the_mean_size": 6.0, "mean_absolute_difference_in_changes_between_atoms_as_percent_of_their_mean_size": 6.5}}, "median minutes for one hole on 32 CPUs, with each functional starting from the last one's orbitals": {"PBEsol": 2.3, "r²SCAN": 3.2, "HSE06": 11.2}, "run_times": ["single points of the ground state in VASP, in PBEsol, then r²SCAN, then HSE06, 2 runs (207 to 208 atoms): 1,495 to 1,566 s each on 32 vCPUs (AMD EPYC).", "single points with a core hole in VASP, in PBEsol, then r²SCAN, then HSE06, 13 runs (207 to 208 atoms): 754 to 1,298 s each on 32 vCPUs (AMD EPYC, Intel Xeon)."]}